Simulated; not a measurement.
{"formula": "Sc3P", "space_group": "Pnma", "property": "surface energy and work function", "of": {"face": "(0 0 1)", "termination": "P, with 3 Sc at 0.43 Å beneath it as cut"}, "method": {"name": "r²SCAN on a slab", "program": "dft", "known_error": "In our r²SCAN tests, work functions were 0.2 eV too low on average and up to 0.7 (37 faces of 16 crystals), and five elements' mean surface energies within 21% of measurement; compounds' are untested."}, "notes": ["The surface stress is rough: in our test on one face of a metal, it went from 0.8 to 1.9 N/m with the mesh and the thickness.", "The slab is bare and stoichiometric. A learned potential (PET-OMat) chose its cut and starting positions, from which r²SCAN relaxed it. A reconstruction may have been missed, and no other thickness was tried."], "values": {"surface_energy_J_per_m2": 1.47, "work_function_eV": 3.39, "tensile_surface_stress_averaged_over_directions_N_per_m": -0.7, "outer_atoms_move_out_from_slab_middle_A": {"P": -0.3}}, "structure": {"cell": {"a": 6.788, "b": 8.436, "c": 5.767}, "sites": [["Sc", "4c", 0.0268, 0.25, 0.1419], ["Sc", "8d", 0.1752, 0.0505, 0.6503], ["P", "4c", 0.3734, 0.25, 0.9279]], "relaxed_in": "r²SCAN", "starting_structure": "a calculated one from the Materials Project", "slab": {"atoms": 32, "thickness_A": 11.5, "surface_cell": {"a": 6.79, "b": 8.44, "gamma": 90.0}}}, "ground_state": {"method": "r²SCAN", "program": "dft", "energy_above_hull_meV_per_atom": 0, "magnetic_order": "none"}, "notes_on_the_results": {"notes": ["The cut breaks 31.4 Sc–Sc (3.06 to 3.53 Å) and 14.0 Sc–P (2.66 to 2.86 Å) bonds per nm², besides 3.5 Sc–P (3.45 Å) contacts, for the two new faces together.", "Another cut of this face gives 1.59 J/m²."]}, "run_times": {"this_property": ["The learned potential PET-OMat, first guess at the structure, which DFT may not use (16 atoms): 12 s on 4 vCPUs (AMD EPYC).", "The learned potential PET-OMat, screening and relaxations of candidate slabs, 4 runs (at most 112 atoms): from 34 s (1 face) to 3.5 min (13 faces) on 16 vCPUs, summing to 5.8 min.", "r²SCAN relaxation in a fixed cell, 6 runs (cell with vacuum): from 43 s (32 atoms, 42 k-points, 4 steps) to 4.1 min (64 atoms, 20 k-points, 6 steps) on 16 vCPUs (AMD EPYC), summing to 8.6 min.", "r²SCAN single point, 10 runs: from 24 s (16 atoms, 640 k-points) to 3.0 min (64 atoms, 35 k-points, cell with vacuum) on 16 vCPUs (AMD EPYC), summing to 9.0 min.", "Together these used 6.3 vCPU-hours.", "These runs were for 6 cuts of its faces together."]}}